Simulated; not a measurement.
{"formula": "Cs3TmSc2Te6", "space_group": "C2/m", "property": "relaxed structure and formation energy", "method": {"name": "r²SCAN+rVV10", "program": "our DFT code"}, "notes": ["A learned potential took the relaxation's first steps, and DFT finished it. No distortion of lower symmetry was looked for, except any that an order of spins or orbitals brings, so the crystal may be unstable against one.", "The values with spin–orbit coupling rest on a further run, with no atom moved. All the others leave it out. In our tests on six compounds, our DFT code and VASP differed by 0.01 eV per atom on average in the coupling's effect on the formation energy.", "The hull is built from a list of measured and predicted phases of these elements, in the same method. Most of those were relaxed by a learned potential and then loosely by DFT, which in a few left the potential's cell as it was.", "A label such as Cs1 counts that element's sites, in the structure's order.", "The formation energy is relative to bcc Cs, hcp Tm (taken without spin, though weak 5d moments would lower that metal by about 25 meV per atom in r²SCAN with 4f frozen), hcp Sc (ferromagnetic in r²SCAN+rVV10, unlike the real metal; the moments lower that metal by about 40 meV per Sc atom) and trigonal Te.", "Our list of phases has no other structure of this formula, so none was compared.", "Tm is calculated as trivalent, with its 4f electrons held in the core, so their moment and levels are left out. Its PAW file is pslibrary's, regenerated with an added f projector that was set by agreement with VASP.", "Holding 4f in the core leaves false steps in formation energy from one lanthanide to the next. The energy above the hull mostly cancels these steps. A frozen 4f shell overstates the lanthanides' contraction. In our r²SCAN tests against measured cells, insulators' volumes were typically 2% too large with Pr or Nd and 1 to 2% too small with Dy to Tm, against 0.5% too large with Y, La or Lu. Tm's empty 4f level may really lie below the conduction band, and narrow the gap.", "The gap in r²SCAN+rVV10 is typically 20 to 30% too narrow, by our tests.", "With spin–orbit coupling a gap in r²SCAN+rVV10 is usually too narrow, so it needn't be nearer the real one than the gap without.", "Its values with spin–orbit coupling are our DFT code's without it, plus the changes that VASP finds in r²SCAN, since our DFT code can't add it with our PAW files that hold 4f electrons in the core."], "structure": {"cell": {"a": 7.551, "b": 13.077, "c": 9.159, "beta": 105.96}, "sites": [["Cs", "2a", 0, 0, 0], ["Cs", "4g", 0, 0.3364, 0], ["Tm", "2d", 0, 0.5, 0.5], ["Sc", "4h", 0, 0.167, 0.5], ["Te", "4i", 0.2198, 0, 0.6834], ["Te", "8j", 0.2322, 0.3294, 0.6848]], "relaxed_in": "r²SCAN+rVV10", "before_relaxation": {"source": "a calculated one from the Alexandria database", "space_group": "C2/m", "cell": {"a": 7.654, "b": 13.256, "c": 9.219, "beta": 106.08}, "sites": [["Cs", "2a", 0, 0, 0], ["Cs", "4g", 0, 0.336, 0], ["Tm", "2d", 0, 0.5, 0.5], ["Sc", "4h", 0, 0.1669, 0.5], ["Te", "4i", 0.2189, 0, 0.682], ["Te", "8j", 0.2319, 0.3291, 0.6831]]}}, "values": {"formation_energy_eV_per_atom": -1.53, "energy_above_hull_meV_per_atom": 4, "band_gap_eV": 1.2, "gap_is_direct": false, "least_direct_gap_eV": 1.75, "density_g_per_cm3": 5.44, "volume_Å3_per_atom": 36.23, "magnetic_order_without_4f_moments": "none", "formation_energy_with_spin_orbit_eV_per_atom": -1.518, "band_gap_with_spin_orbit_eV": 0.91, "least_direct_gap_with_spin_orbit_eV": 1.46, "dimensions_of_bonding": 3, "is_polar": false, "nearest_neighbours_Å": {"Sc–Te": 2.97, "Tm–Te": 3.04, "Cs–Te": 3.72}, "neighbours": {"Cs1": "6 Te (2 at 3.72 and 4 at 3.77 Å)", "Cs2": "6 Te (2 at 3.73, 2 at 3.75 and 2 at 3.77 Å)", "Tm": "6 Te (2 at 3.04 and 4 at 3.05 Å) [TmTe₆ octahedron, angles 86 to 94°]", "Sc": "6 Te at 2.97 Å [ScTe₆ octahedron, angles 85 to 93°]", "Te1": "2 Sc at 2.97 Å, 1 Tm at 3.04 Å and 3 Cs (1 at 3.72 and 2 at 3.75 Å)", "Te2": "2 Sc at 2.97 Å, 1 Tm at 3.05 Å and 3 Cs (1 at 3.73 and 2 at 3.77 Å)"}, "lowest_mixture_of_other_formulas": [{"formula": "CsScTe2", "space_group": "P6_3/mmc", "share_of_atoms": 0.667, "formation_energy_eV_per_atom": -1.485, "structure_is_from": "Alexandria"}, {"formula": "CsTmTe2", "space_group": "P6_3/mmc", "share_of_atoms": 0.333, "formation_energy_eV_per_atom": -1.633, "structure_is_by_analogy": true}], "energy_above_that_mixture_meV_per_atom": 4}, "notes_on_the_results": {"notes": ["Through its 6 Te, Tm shares edges with 6 Sc. Through its 6 Te, Sc shares edges with 3 Tm and 3 Sc. That count leaves out Cs.", "No moments survive from a start with parallel spins.", "The band gap is indirect, from Γ to the zone-boundary point k = (0.5, 0.5, −0.5). The least direct gap lies at Γ. Here k is in the reciprocal axes of the conventional cell.", "In VASP's r²SCAN, the gap with spin–orbit coupling is 0.94 eV, against 1.23 eV without it. Its band edges weren't searched for again with spin–orbit coupling, so its gap with that may be too wide."], "on_the_method": {"known_error": "On compounds with a large volume per atom in our tests, it missed measured formation enthalpies by 0.06 eV per atom and volumes by 1.7% on average. Its competing phases and elements may have used any of our builds. Put on one zero, their energies agreed within 0.13 meV per atom in nine of ten, but about one magnetic run in fifty ended in another state."}}, "run_times": {"relaxation_and_ground_state": ["The learned potential PET-OMat, first guess at the structure, which DFT may not use (12 atoms): 5 s on 4 vCPUs (AMD EPYC).", "Our DFT code, r²SCAN+rVV10 single point (12 atoms, 3×3×3 k-mesh, spin-polarised): 38 s on 4 vCPUs (Intel Xeon).", "Our DFT code, r²SCAN+rVV10 relaxation, 2 runs (12 atoms): 14 s (3×3×3 k-mesh, 6 steps) and 33 s (100 k-points, 2 steps) on 16 vCPUs (Intel Xeon).", "Our DFT code, r²SCAN+rVV10 single point with band energies, 3 runs (12 atoms, 3×3×3 k-mesh): from 5 s (bands at 44 k-points) to 27 s (bands at 77 k-points) on 16 vCPUs, summing to 37 s."]}}